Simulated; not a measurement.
{"formula": "YNi2Si", "space_group": "Pnma", "property": "surface energy and work function", "of": {"face": "(1 0 1)", "termination": "Y, with Y at 0.27 Å and Si at 0.44 Å beneath it as cut"}, "method": {"name": "r²SCAN on a slab", "program": "dft", "known_error": "In our r²SCAN tests, work functions were 0.2 eV too low on average and up to 0.7 (37 faces of 16 crystals), and five elements' mean surface energies within 21% of measurement; compounds' are untested."}, "notes": ["The slab has no spin, so any moment that Ni would take up at the face is left out.", "The surface stress is rough: in our test on one face of a metal, it went from 0.8 to 1.9 N/m with the mesh and the thickness.", "The cut breaks 14.3 Y–Ni (2.89 to 3.12 Å), 10.7 Y–Si (2.92 Å), 10.7 Y–Y (3.58 to 3.68 Å), 7.1 Ni–Ni (3.03 Å) and 7.1 Ni–Si (2.35 Å) bonds per nm², for the two new faces together.", "The slab is bare and stoichiometric. A learned potential (PET-OMat) chose its cut and starting positions, from which r²SCAN relaxed it. A reconstruction may have been missed, and no other thickness was tried."], "caution": "The crystal's structure or ground state is in some doubt; see the notes after the results.", "structure": {"cell": {"a": 7.042, "b": 6.312, "c": 5.413}, "sites": [["Y", "4c", 0.0319, 0.25, 0.1514], ["Ni", "8d", 0.1687, 0.058, 0.5894], ["Si", "4c", 0.3747, 0.25, 0.8484]], "relaxed_in": "r²SCAN", "starting_structure": "a calculated one from the Materials Cloud three-dimensional crystals database, as copied in the data set Massive Atomic Diversity", "slab": {"atoms": 48, "thickness_A": 12.9, "surface_cell": {"a": 6.31, "b": 8.88, "gamma": 90.0}}}, "values": {"surface_energy_J_per_m2": 1.52, "work_function_eV": 2.91, "tensile_surface_stress_averaged_over_directions_N_per_m": 1.7, "outer_atoms_move_out_from_slab_middle_A": {"Y": -0.07}}, "ground_state": {"method": "r²SCAN", "program": "dft", "energy_above_hull_meV_per_atom": 1, "magnetic_order": "none"}, "notes_on_the_results": {"notes": ["The remaining notes are on the crystal's structure and ground state.", "Learned potentials relaxed some other structures of this formula and put them higher, and DFT didn't calculate them, so one may still be lower."]}, "run_times": {"this_property": ["The learned potential PET-OMat, first guess at the structure, which DFT may not use (16 atoms): 8 s on 4 vCPUs (AMD EPYC).", "The learned potential PET-OMat, screening and relaxations of candidate slabs, 3 runs (at most 112 atoms): from 46 s (1 face) to 2.8 min (13 faces) on 16 vCPUs (Intel Xeon), summing to 4.4 min.", "r²SCAN relaxation in a fixed cell, 3 runs (cell with vacuum): from 36 s to 81 s (both of those: 32 atoms, 42 k-points, 5 steps) on 16 vCPUs, summing to 2.9 min.", "r²SCAN single point, 6 runs: from 21 s (32 atoms, 90 k-points, cell with vacuum) to 62 s (48 atoms, 63 k-points, cell with vacuum) on 16 vCPUs, summing to 3.4 min.", "Together these used 2.9 vCPU-hours.", "These runs were for 3 cuts of its faces together."]}}